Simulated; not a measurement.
{"formula": "Sr3Cu2Sc2O5S2", "space_group": "I4/mmm", "property": "relaxed structure and ground state", "method": {"name": "vdW-DF-cx", "program": "VASP 6.6.1", "in_general": "The crystal is relaxed with density functional theory in VASP, a plane-wave PAW code, using vdW-DF-cx, a nonlocal van der Waals functional, with spin. DFT starts from a learned potential's guess (PET-MAD or PET-OMat) where that lies near the starting structure, and from the starting structure too where the guess goes far. A few collinear magnetic orders are tried wherever a moment survives, and the relaxation keeps the starting symmetry unless such an order lowers it. All this is at 0 K, for perfectly ordered crystals, without zero-point energy, spin–orbit coupling or a Hubbard U. VASP gives the energies, forces and stresses, and our own optimiser moves the atoms and the cell, with the stress corrected for the finite cutoff."}, "structure": {"cell": {"a": 4.058, "c": 25.588}, "sites": [["Sr", "2a", 0, 0, 0], ["Sr", "4e", 0, 0, 0.1455], ["Cu", "4d", 0, 0.5, 0.25], ["Sc", "4e", 0, 0, 0.4228], ["O", "2b", 0, 0, 0.5], ["O", "8g", 0, 0.5, 0.0872], ["S", "4e", 0, 0, 0.3016]], "relaxed_in": "vdW-DF-cx", "starting_structure": "a measured one from the Crystallography Open Database", "before_relaxation": {"space_group": "I4/mmm", "cell": {"a": 4.076, "c": 25.985}, "sites": [["Sr", "2a", 0, 0, 0], ["Sr", "4e", 0, 0, 0.1431], ["Cu", "4d", 0, 0.5, 0.25], ["Sc", "4e", 0, 0, 0.427], ["O", "2b", 0, 0, 0.5], ["O", "8g", 0, 0.5, 0.087], ["S", "4e", 0, 0, 0.305]]}}, "values": {"volume_Å3_per_atom": 15.05, "density_g_per_cm3": 4.92, "formation_energy_eV_per_atom": -2.556, "band_gap_eV": 1.93, "least_direct_gap_eV": 1.93, "magnetic_order": "none"}, "measured": ["Measured at an unlisted temperature: a = 4.076 Å and c = 25.985 Å (Otzschi et al., Journal of Low Temperature Physics 117, 729, 1999; COD 1521707). The relaxed volume is 2.4% smaller. In the measured cell, the relaxed fractional coordinates put every atom within 0.11 Å of its measured place."], "notes_on_the_results": {"notes": ["Relaxed Sr₃Cu₂Sc₂O₅S₂: space group I4/mmm, 14 atoms in the primitive cell, 15.05 Å³ per atom, 4.92 g/cm³", "Neighbours: Sr1 has 12 O (4 at 2.87 and 8 at 3.01 Å) [SrO₁₂ cuboctahedron]. Sr2 has 4 O at 2.52 Å and 4 S at 3.17 Å. Cu has 4 S at 2.42 Å and 4 Cu at 2.87 Å [CuS₄ tetrahedron, angles 107 to 114°]. Sc has 5 O (1 at 1.98 and 4 at 2.04 Å) and 1 S at 3.10 Å. O1 has 2 Sc at 1.98 Å (180° apart) and 4 Sr at 2.87 Å. O2 has 2 Sc at 2.04 Å (166° apart) and 4 Sr (2 at 2.52 and 2 at 3.01 Å). S has 4 Cu at 2.42 Å, 1 Sc at 3.10 Å and 4 Sr at 3.17 Å. The shortest Sr–Cu distance is 3.36 Å, Sr–Sc 3.36 Å, Sr–Sr 3.72 Å and Sc–Sc 3.95 Å.", "Formation energy: −2.556 eV per atom, from fcc Sr (space group Fm-3m), fcc Cu (space group Fm-3m), hcp Sc (space group P6_3/mmc), O₂ molecules and orthorhombic S₈ (space group Fddd).", "Magnetism: no moments survive from a start with parallel spins.", "Band gap (vdW-DF-cx): 1.93 eV, direct, at Γ."]}, "run_times": {"this_calculation": ["VASP, vdW-DF-cx single point, 2 runs (14 atoms): 41 s (25 k-points, spin-polarised, light settings) and 66 s (128 k-points) on 16 vCPUs (AMD EPYC).", "The learned potential PET-OMat, finite-difference Hessian to precondition DFT's relaxation (14 atoms): 8 s on 4 vCPUs (Intel Xeon).", "VASP, vdW-DF-cx relaxation (14 atoms, 25 k-points, 3 steps): 72 s on 16 vCPUs (AMD EPYC).", "VASP, vdW-DF-cx single point with band energies (14 atoms, 49 k-points, bands at 47 k-points): 2.0 min on 16 vCPUs (AMD EPYC).", "Together these used 80 vCPU-minutes."]}}